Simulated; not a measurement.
{"formula": "C12H16K2N12O16Zn", "space_group": "C2/m", "property": "relaxed structure and formation energy", "method": {"name": "r²SCAN+rVV10", "program": "dft", "known_error": "On molecular and organic crystals with hydrogen in our tests, none with a Hubbard U, it put 14 formation energies 0.1 eV per atom below their measured enthalpies, and made volumes 5% too small, on average. Its competing phases and elements may have used any of our builds. Put on one zero, their energies agreed within 0.13 meV per atom in nine of ten, but about one magnetic run in fifty ended in another state."}, "notes": ["The hull is built from a list of measured and predicted phases of these elements, in the same method. Most of those were relaxed by a learned potential and then loosely by DFT, which in a few left the potential's cell as it was.", "The formation energy leaves out zero-point energy, which matters with so much hydrogen, and in our tests those of compounds rich in N–H bonds lay 0.06 to 0.19 eV per atom below their measured enthalpies.", "The groups are judged by their atoms' distances, and leave out bonds to metals.", "A label such as C1 counts that element's sites, in the structure's order.", "Our list of phases has no other structure of this formula, so none was compared.", "The gap in r²SCAN+rVV10 is typically 20 to 30% too narrow, by our tests."], "values": {"formation_energy_eV_per_atom": -0.889, "energy_above_hull_meV_per_atom": 0, "cohesive_energy_eV_per_atom": 4.9, "band_gap_eV": 4.97, "gap_is_direct": false, "least_direct_gap_eV": 5.02, "density_g_per_cm3": 2.17, "volume_Å3_per_atom": 9.44, "magnetic_order": "none", "covalent_groups_of_non_metals_per_formula_unit": {"C3H2N3O3": 4, "H2O": 4}, "dimensions_of_bonding": 3, "is_polar": false, "nearest_neighbours_Å": {"O–H": 0.98, "N–H": 1.03, "C–O": 1.22, "C–N": 1.35, "Zn–O": 2.13, "K–O": 2.77}, "neighbours": {"K": "8 O at 2.77 to 2.86 Å", "Zn": "4 O (2 at 2.13 and 2 at 2.14 Å) and 2 N at 2.18 Å [ZnO₄N₂ octahedron, angles 86 to 94°]", "C1, C2, C3 and C4": "1 O at 1.22 to 1.25 Å and 2 N at 1.35 to 1.39 Å", "O1 and O2": "1 C at 1.22 Å and 2 K at 2.82 to 2.83 Å", "O3 and O4": "2 H at 0.98 Å (106 to 107° apart), 1 Zn at 2.13 to 2.14 Å and 1 K at 2.77 to 2.86 Å", "O5": "1 C at 1.25 Å", "O6": "1 C at 1.24 Å and 1 K at 2.80 Å", "N1": "2 C at 1.36 Å (119° apart) and 1 Zn at 2.18 Å", "N2": "2 C at 1.35 Å (119° apart)", "N3 and N4": "1 H at 1.03 to 1.04 Å and 2 C at 1.37 to 1.39 Å (C–N–C 124 to 125°)", "H1": "1 O at 0.98 Å, facing 1 N at 1.86 Å (O–H···N 178°)", "H2": "1 N at 1.03 Å, facing 1 O at 1.77 Å (N–H···O 171°)", "H3": "1 N at 1.04 Å, facing 1 O at 1.72 Å (N–H···O 175°)", "H4": "1 O at 0.98 Å, facing 1 O at 1.74 Å (O–H···O 171°)"}, "shortest_distances_of_other_pairs_Å": {"K–Zn": 3.81}, "lowest_mixture_of_other_formulas": [{"formula": "NH4HCO3", "space_group": "Pccn", "share_of_atoms": 0.297, "formation_energy_eV_per_atom": -0.965, "structure_is_from": "the Materials Project"}, {"formula": "KHCO3", "space_group": "P-1", "share_of_atoms": 0.203, "formation_energy_eV_per_atom": -1.664, "structure_is_from": "the Materials Project"}, {"formula": "NH4CH2O2N", "space_group": "Ibam", "share_of_atoms": 0.163, "formation_energy_eV_per_atom": -0.731, "structure_is_from": "the Materials Project"}, {"formula": "N2", "space_group": "P4_2/mnm", "share_of_atoms": 0.144, "formation_energy_eV_per_atom": -0.047, "structure_is_from": "the Materials Project"}, {"formula": "C", "share_of_atoms": 0.108}, {"formula": "ZnCO3", "space_group": "R-3c", "share_of_atoms": 0.085, "formation_energy_eV_per_atom": -1.623, "structure_is_from": "the Materials Project"}], "energy_above_that_mixture_meV_per_atom": -1}, "structure": {"cell": {"a": 11.671, "b": 15.881, "c": 6.767, "beta": 117.34}, "sites": [["K", "4i", 0.3541, 0, 0.1302], ["Zn", "2a", 0, 0, 0], ["C", "4g", 0, 0.3153, 0], ["C", "4h", 0, 0.3179, 0.5], ["C", "8j", 0.1021, 0.1841, 0.5092], ["C", "8j", 0.1042, 0.1808, 0.0151], ["O", "4g", 0, 0.3924, 0], ["O", "4h", 0, 0.3949, 0.5], ["O", "4i", 0.0921, 0, 0.7892], ["O", "4i", 0.1777, 0, 0.2976], ["O", "8j", 0.1983, 0.1474, 0.516], ["O", "8j", 0.2026, 0.1459, 0.0296], ["N", "4g", 0, 0.1376, 0], ["N", "4h", 0, 0.1413, 0.5], ["N", "8j", 0.1011, 0.2709, 0.5109], ["N", "8j", 0.1011, 0.2681, 0.0128], ["H", "8j", 0.0625, 0.0493, 0.6906], ["H", "8j", 0.1787, 0.2996, 0.0134], ["H", "8j", 0.1783, 0.3027, 0.5101], ["H", "8j", 0.1865, 0.0498, 0.3898]], "relaxed_in": "r²SCAN+rVV10", "before_relaxation": {"source": "a measured one from the Crystallography Open Database", "space_group": "C2/m", "cell": {"a": 11.765, "b": 15.913, "c": 6.989, "beta": 116.85}, "sites": [["K", "4i", 0.3553, 0, 0.1326], ["Zn", "2a", 0, 0, 0], ["C", "4g", 0, 0.3152, 0], ["C", "4h", 0, 0.3179, 0.5], ["C", "8j", 0.1005, 0.1844, 0.5062], ["C", "8j", 0.1034, 0.181, 0.0147], ["O", "4g", 0, 0.392, 0], ["O", "4h", 0, 0.3947, 0.5], ["O", "4i", 0.0923, 0, 0.795], ["O", "4i", 0.1761, 0, 0.2905], ["O", "8j", 0.1952, 0.1482, 0.5104], ["O", "8j", 0.2008, 0.1467, 0.0293], ["N", "4g", 0, 0.1375, 0], ["N", "4h", 0, 0.1412, 0.5], ["N", "8j", 0.0992, 0.271, 0.5074], ["N", "8j", 0.0997, 0.2681, 0.0112], ["H", "8j", 0.0749, 0.0441, 0.721], ["H", "8j", 0.1649, 0.2943, 0.0166], ["H", "8j", 0.1647, 0.2971, 0.513], ["H", "8j", 0.181, 0.0413, 0.366]]}}, "measured": ["Measured at an unlisted temperature: a = 11.765 Å, b = 15.913 Å, c = 6.989 Å and β = 116.85° (Kang et al., CrystEngComm, 2020; COD 7240077). The relaxed volume is 4.6% smaller. In the measured cell, the relaxed fractional coordinates put every atom but H within 0.05 Å of its measured place, and every H within 0.22 Å. A measured place of H is often rough, above all where it was found with X-rays, which hardly see H and put it too near the atom that it is bonded to."], "notes_on_the_results": {"notes": ["DFT reaches this structure both by itself and after a learned potential has taken the relaxation's first steps. No distortion of lower symmetry was looked for, except any that an order of spins or orbitals brings, so the crystal may be unstable against one.", "Through its 4 O and 2 N, Zn shares corners with 4 C. Through their 1 O and 2 N, C1 to C3 each share corners with 2 C (C–N–C 119 to 125°). Through its 1 O and 2 N, C4 shares corners with 1 Zn and 2 C (C–N–C 119 to 125°). That count leaves out K.", "The formation energy is relative to bcc K, hcp Zn, graphite, O₂ molecules, N₂ molecules and H₂ molecules.", "No moments survive from a start with parallel spins.", "The band gap is indirect, from a point near k = (0.49, 0, 0.08) to the zone-boundary point k = (0, 1, 0). At their nearest, the two edges' k-points lie 0.28 Å⁻¹ apart. The least direct gap lies at the zone-boundary point k = (0, 1, 0). Here k is in the reciprocal axes of the conventional cell."]}, "run_times": {"relaxation_and_ground_state": ["The learned potential PET-MAD, first guess at the structure, which DFT may not use (59 atoms): 39 s on 4 vCPUs (AMD EPYC).", "r²SCAN+rVV10 single point, 3 runs (59 atoms): from 17 s to 19 s (both of those: 24 k-points, spin-polarised) on 16 vCPUs (AMD EPYC), summing to 53 s.", "r²SCAN+rVV10 relaxation, 2 runs (59 atoms, 8 steps): 18 s (12 k-points) and 23 s (24 k-points) on 16 vCPUs (AMD EPYC).", "r²SCAN+rVV10 single point with band energies, 3 runs (59 atoms, 24 k-points): from 13 s (bands at 15 k-points) to 23 s (bands at 41 k-points) on 16 vCPUs (AMD EPYC), summing to 59 s.", "Together these used 43 vCPU-minutes."]}}